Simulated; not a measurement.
{"formula": "Ag2BiAsS4", "space_group": "Imma", "property": "elastic stiffness", "method": {"name": "r²SCAN, from the stresses under strains of about 1% with the atoms relaxed, at 0 K", "program": "dft", "known_error": "In our tests of r²SCAN on semiconductors and insulators without moments, the bulk modulus was typically 6% from the measured one (167 crystals), and the shear modulus 4%, mostly too high (57). The strained cells have tetrahedra with Blöchl's correction."}, "notes": ["The constants are the independent ones, in Voigt's notation, with x along a and y in the plane of a and b.", "The first three moduli are a polycrystal's, as Hill's means of Reuss's and Voigt's bounds, and they give the sound speeds and the Debye temperature. The hydrostatic bulk modulus is a single crystal's, in the limit of zero pressure. The minimum conductivity is Cahill's estimate of what vibrations alone would carry in the same solid fully disordered, at high temperature, and isn't the crystal's.", "An elastically stable crystal can still have unstable vibrations.", "The values leave out spin–orbit coupling.", "The remaining notes are on the crystal's structure and ground state.", "r²SCAN puts Cu's and Ag's filled d levels too high, so such a compound's gap is typically 0.6 to 1.1 eV too narrow, and can close."], "structure": {"cell": {"a": 7.645, "b": 7.909, "c": 10.963}, "sites": [["Ag", "4a", 0, 0, 0], ["Ag", "4c", 0.25, 0.25, 0.25], ["Bi", "4b", 0, 0, 0.5], ["As", "4d", 0.25, 0.25, 0.75], ["S", "8h", 0, 0.0174, 0.7546], ["S", "8i", 0.2416, 0.25, 0.9922]], "relaxed_in": "r²SCAN", "starting_structure": "a calculated one from the Alexandria database"}, "values": {"bulk_modulus_GPa": 73.5, "shear_modulus_GPa": 21.5, "young_modulus_GPa": 58.9, "poisson_ratio": 0.37, "elastically_stable": true, "elastic_constants_GPa": {"C11": 107, "C12": 56.6, "C13": 55.3, "C22": 96.0, "C23": 66.6, "C33": 102, "C44": 23.6, "C55": 22.4, "C66": 21.2}, "density_g_per_cm3": 6.29, "hydrostatic_bulk_modulus_GPa": 73.5, "bulk_modulus_bounds_GPa": [73.5, 73.5], "shear_modulus_bounds_GPa": [21.3, 21.8], "universal_anisotropy_index": 0.14, "bulk_over_shear_modulus": 3.41, "young_moduli_along_x_y_z_GPa": [68.8, 47.0, 52.0], "linear_compressibilities_along_x_y_z_per_TPa": [4.68, 4.77, 4.17], "longitudinal_sound_speed_km_per_s": 4.03, "transverse_sound_speed_km_per_s": 1.85, "mean_sound_speed_km_per_s": 2.09, "debye_temperature_K": 226, "minimum_lattice_thermal_conductivity_W_per_m_K": 0.57}, "ground_state": {"method": "r²SCAN", "program": "dft", "energy_above_hull_meV_per_atom": 91, "magnetic_order": "none"}, "run_times": {"this_property": ["r²SCAN relaxation in a fixed cell for the elastic constants, 7 runs (16 atoms, 9×9×9 k-mesh): from 13 s (2 steps) to 70 s (4 steps) on 16 vCPUs, summing to 4.0 min.", "r²SCAN single point for the elastic constants (16 atoms, 9×9×9 k-mesh): 19 s on 16 vCPUs (Intel Xeon).", "Together these used 68 vCPU-minutes."]}}